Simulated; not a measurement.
{"material": "amorphous Ta₀.₆La₀.₄O₁.₈N₀.₂ on Si", "family": "amorphous insulators on silicon, germanium and other cubic channels", "design": {"channel": "Si", "host": "Ta", "guest": "La", "share": 0.4, "nitrogen": 0.1}, "what": "one periodic stack of amorphous Ta₀.₆La₀.₄O₁.₈N₀.₂ and Si(001), with two interfaces", "formula": "La14Ta21N9O76Si88", "method": "A stack is periodic, with two abrupt interfaces on Si(001), and has no native oxide, interlayer, hydrogen or fixed charge. The insulator has just enough extra anions to take the electrons of the faces' cut bonds. The insulator was melted and quenched between the faces by the learned potential PET-MAD, with every mass set to 25 u, under restraints that keep the channel whole, its back bonds free of anions, the anions apart and the film unpolarised. Then r²SCAN relaxed it for up to about eight steps at one k-point, with the channel's inner planes held, and lined up the two sides by the potentials at their atoms. The insulator's edges are medians over 6 cells of the glass alone, which PET-MAD quenched and r²SCAN relaxed. They are from PBE0 with 1/ε∞ of exact exchange, in one snapshot of PET-MAD's zero-point and 300 K vibrations. The channel's edges are HSE06's at r²SCAN's lattice, with the valence edge raised as spin–orbit coupling raises r²SCAN's. The code is our DFT code, but for the channel's lattice and spin–orbit shift and the glass's ε∞, which are VASP's.", "check_against_measurements": {"summary": "This method failed its check, against internal photoemission from one group on 12 channels and photoemission from seven groups on silicon. Between channels, a change in the insulator's conduction edge over the channel's valence edge was 0.68 eV off (root mean square), where 0.5 was allowed and predicting no change gives 0.70. A change of insulator was 0.69 eV off for electrons, against 0.64, and 0.87 for holes, against 0.92. Without silica, both were about twice as far off as predicting no change. Against internal photoemission, the conduction edges of insulators other than silica lay 0.5 eV too low on silicon, on average, and 0.5 eV too high on germanium. Barriers for holes were 0.7 eV too high on average, and Al₂O₃'s and HfO₂'s on silicon 0.9 to 2.3 eV too high. Nine of the alloy channels weren't compared, SiGe among them. The channel's gap, which the barrier for electrons subtracts, is unchecked, as are the density, the permittivity and the bonds.", "properties": {}}, "caveats": ["The potential feels no long-range field, and it sets where the ions near the interface end up, and so the interface's dipole. Melting eight pairs again in r²SCAN moved their mean barriers by up to 0.7 eV, and the standard errors leave that out.", "A stack has a gap if r²SCAN gives it over 0.3 eV at its one k-point. The others are averaged in, and the mean is unsound if they are the majority.", "By our own rule, a cell is partly crystallised if its cations' strongest Bragg peak is over half a perfect crystal's. Glassy ones have 0.15 to 0.4 of it, and some lie between.", "The hybrid's gaps of these glasses can miss those of real films by about 2 eV either way. Silica's is 9.9 eV against a measured 8.9 (Afanas'ev and Stesmans, 2000)."], "against_photoemission": "This very pair wasn't compared. In the check's Ta₂O₅ on Si, the barrier for holes is 0.53 eV above one group's measured value. Nitrogen moves the valence edge, and this design may miss by another amount.", "this_stack": {"electron_barrier_ev": 1.828, "hole_barrier_ev": 2.069, "r2scan_gap_at_one_k_point_ev": 0.345}, "mean_of_all_stacks": {"electron_barrier_ev": 1.221, "hole_barrier_ev": 2.673, "percent_with_a_gap": 100.0}, "partly_crystallised": false, "strongest_bragg_peak_of_the_cations": 0.207, "mean_atom_of_the_channel_faces": {"bonds_to_insulator_anions": 1.875, "bonds_to_insulator_cations": 0.0, "bonds_along_the_face": 0.125, "share_with_under_four_bonds": 0.0}, "largest_force_left_ev_angstrom": 0.045, "quench_ps": 13.8, "structure_from_learned_potential": {"lattice_angstrom": [[10.88, 0.0, 0.0], [0.0, 10.88, 0.0], [0.0, 0.0, 31.805]], "sites_fractional": [["Si", 0.9574, 0.9607, 0.4235], ["Si", 0.2759, 0.2713, 0.4289], ["Si", 0.9759, 0.4618, 0.4335], ["Si", 0.2726, 0.7784, 0.4293], ["Si", 0.4922, 0.9814, 0.4255], ["Si", 0.7534, 0.2693, 0.4218], ["Si", 0.4762, 0.4882, 0.4292], ["Si", 0.8011, 0.7952, 0.4245], ["Si", 0.1251, 0.3718, 0.3868], ["Si", 0.3819, 0.1293, 0.3854], ["Si", 0.1247, 0.8775, 0.3855], ["Si", 0.3671, 0.6251, 0.3857], ["Si", 0.6193, 0.3882, 0.3827], ["Si", 0.8702, 0.1229, 0.3836], ["Si", 0.6343, 0.8729, 0.3831], ["Si", 0.8847, 0.6228, 0.3888], ["Si", 0.0017, 0.2481, 0.3427], ["Si", 0.2516, 0.0043, 0.3431], ["Si", 0.004, 0.747, 0.3431], ["Si", 0.2447, 0.4999, 0.3428], ["Si", 0.5031, 0.2523, 0.3416], ["Si", 0.7488, 0.0012, 0.3401], ["Si", 0.5, 0.747, 0.343], ["Si", 0.7537, 0.5082, 0.3428], ["Si", 0.125, 0.125, 0.2993], ["Si", 0.375, 0.375, 0.2993], ["Si", 0.125, 0.625, 0.2993], ["Si", 0.375, 0.875, 0.2993], ["Si", 0.625, 0.125, 0.2993], ["Si", 0.875, 0.375, 0.2993], ["Si", 0.625, 0.625, 0.2993], ["Si", 0.875, 0.875, 0.2993], ["Si", 0.0, 0.0, 0.2566], ["Si", 0.25, 0.25, 0.2566], ["Si", 0.0, 0.5, 0.2566], ["Si", 0.25, 0.75, 0.2566], ["Si", 0.5, 0.0, 0.2566], ["Si", 0.75, 0.25, 0.2566], ["Si", 0.5, 0.5, 0.2566], ["Si", 0.75, 0.75, 0.2566], ["Si", 0.125, 0.375, 0.2138], ["Si", 0.375, 0.125, 0.2138], ["Si", 0.125, 0.875, 0.2138], ["Si", 0.375, 0.625, 0.2138], ["Si", 0.625, 0.375, 0.2138], ["Si", 0.875, 0.125, 0.2138], ["Si", 0.625, 0.875, 0.2138], ["Si", 0.875, 0.625, 0.2138], ["Si", 0.0, 0.25, 0.171], ["Si", 0.25, 0.0, 0.171], ["Si", 0.0, 0.75, 0.171], ["Si", 0.25, 0.5, 0.171], ["Si", 0.5, 0.25, 0.171], ["Si", 0.75, 0.0, 0.171], ["Si", 0.5, 0.75, 0.171], ["Si", 0.75, 0.5, 0.171], ["Si", 0.125, 0.125, 0.1283], ["Si", 0.375, 0.375, 0.1283], ["Si", 0.125, 0.625, 0.1283], ["Si", 0.375, 0.875, 0.1283], ["Si", 0.625, 0.125, 0.1283], ["Si", 0.875, 0.375, 0.1283], ["Si", 0.625, 0.625, 0.1283], ["Si", 0.875, 0.875, 0.1283], ["Si", 0.0026, 0.997, 0.0849], ["Si", 0.2534, 0.2508, 0.0859], ["Si", 0.0005, 0.5007, 0.0842], ["Si", 0.2482, 0.7491, 0.084], ["Si", 0.5029, 0.9972, 0.0837], ["Si", 0.7547, 0.2455, 0.0841], ["Si", 0.4995, 0.4981, 0.0864], ["Si", 0.7421, 0.7569, 0.0869], ["Si", 0.1355, 0.3777, 0.0418], ["Si", 0.3772, 0.1244, 0.0428], ["Si", 0.1245, 0.8729, 0.04], ["Si", 0.3656, 0.611, 0.043], ["Si", 0.6303, 0.3779, 0.0443], ["Si", 0.8811, 0.1189, 0.0401], ["Si", 0.6249, 0.8728, 0.0378], ["Si", 0.8694, 0.6368, 0.0468], ["Si", 0.0347, 0.2296, 0.0023], ["Si", 0.2335, 0.0214, 0.9995], ["Si", 0.9816, 0.7554, 0.9992], ["Si", 0.2765, 0.4725, 0.9908], ["Si", 0.4887, 0.2711, 0.0036], ["Si", 0.7852, 0.9696, 0.9952], ["Si", 0.5066, 0.7127, 0.0025], ["Si", 0.7277, 0.5323, 0.0043], ["O", 0.549, 0.0089, 0.471], ["O", 0.7277, 0.0077, 0.6893], ["O", 0.0956, 0.7112, 0.5519], ["Ta", 0.7175, 0.5371, 0.808], ["O", 0.3345, 0.6819, 0.7301], ["N", 0.6453, 0.4722, 0.7569], ["O", 0.3413, 0.3879, 0.6717], ["Ta", 0.244, 0.3376, 0.7176], ["N", 0.7503, 0.7088, 0.8019], ["Ta", 0.6461, 0.1272, 0.5115], ["O", 0.7973, 0.284, 0.9001], ["N", 0.8883, 0.8622, 0.9717], ["La", 0.3699, 0.5461, 0.7932], ["La", 0.8204, 0.6363, 0.7082], ["N", 0.2625, 0.5049, 0.9374], ["O", 0.4232, 0.0971, 0.6472], ["O", 0.9895, 0.4911, 0.8928], ["La", 0.4366, 0.1156, 0.8236], ["O", 0.8407, 0.6253, 0.6312], ["Ta", 0.2391, 0.7863, 0.5391], ["N", 0.0283, 0.3951, 0.6031], ["O", 0.201, 0.6743, 0.7982], ["O", 0.6889, 0.7327, 0.5688], ["La", 0.408, 0.6927, 0.6275], ["O", 0.9041, 0.8233, 0.6857], ["Ta", 0.5496, 0.9878, 0.667], ["O", 0.0725, 0.9771, 0.6469], ["N", 0.5795, 0.8496, 0.6311], ["O", 0.76, 0.7676, 0.4717], ["O", 0.9912, 0.6643, 0.7579], ["O", 0.9621, 0.1193, 0.802], ["Ta", 0.3366, 0.6643, 0.9093], ["O", 0.4721, 0.7595, 0.8801], ["La", 0.9661, 0.2771, 0.8567], ["O", 0.5419, 0.9599, 0.7331], ["O", 0.9513, 0.0368, 0.728], ["O", 0.9011, 0.1713, 0.6523], ["O", 0.6561, 0.9598, 0.537], ["O", 0.7765, 0.5058, 0.5421], ["O", 0.1255, 0.1201, 0.9835], ["O", 0.0233, 0.4806, 0.4801], ["O", 0.3733, 0.0094, 0.877], ["O", 0.1618, 0.2401, 0.8949], ["O", 0.5903, 0.5714, 0.8445], ["O", 0.9605, 0.7941, 0.8815], ["O", 0.7031, 0.8397, 0.8877], ["Ta", 0.9683, 0.4901, 0.9492], ["La", 0.5793, 0.7477, 0.5032], ["O", 0.4837, 0.7452, 0.7913], ["O", 0.5551, 0.2318, 0.9592], ["O", 0.4265, 0.7408, 0.9594], ["Ta", 0.6985, 0.9174, 0.5932], ["O", 0.0004, 0.0051, 0.4712], ["La", 0.0375, 0.7484, 0.6233], ["O", 0.2457, 0.5564, 0.6121], ["O", 0.8631, 0.3585, 0.4406], ["O", 0.1991, 0.4734, 0.7453], ["O", 0.6055, 0.2781, 0.6864], ["O", 0.6084, 0.9377, 0.8171], ["O", 0.3904, 0.8719, 0.4349], ["O", 0.3862, 0.3072, 0.8562], ["La", 0.4997, 0.9362, 0.9255], ["Ta", 0.858, 0.8983, 0.9095], ["O", 0.8616, 0.919, 0.6111], ["O", 0.2323, 0.7539, 0.4774], ["Ta", 0.5786, 0.3182, 0.7409], ["O", 0.5609, 0.5271, 0.6087], ["O", 0.9372, 0.0414, 0.8921], ["O", 0.2138, 0.7669, 0.8968], ["O", 0.5381, 0.2106, 0.5441], ["La", 0.7459, 0.0119, 0.7638], ["O", 0.2967, 0.9754, 0.9564], ["Ta", 0.1977, 0.3978, 0.6239], ["O", 0.643, 0.0717, 0.6162], ["Ta", 0.4742, 0.7906, 0.7313], ["O", 0.8893, 0.4406, 0.6925], ["N", 0.0332, 0.6345, 0.9709], ["O", 0.378, 0.3779, 0.4419], ["O", 0.1521, 0.4222, 0.8378], ["N", 0.2109, 0.1926, 0.468], ["O", 0.249, 0.8402, 0.5994], ["La", 0.2327, 0.0567, 0.6095], ["O", 0.7975, 0.4917, 0.9608], ["O", 0.6354, 0.1928, 0.776], ["O", 0.074, 0.1662, 0.548], ["O", 0.1393, 0.8926, 0.7492], ["O", 0.5948, 0.1191, 0.8782], ["Ta", 0.1295, 0.0837, 0.5022], ["O", 0.5964, 0.7034, 0.7072], ["Ta", 0.723, 0.5685, 0.5922], ["Ta", 0.911, 0.9947, 0.671], ["O", 0.6665, 0.213, 0.4578], ["O", 0.4026, 0.8659, 0.681], ["O", 0.1182, 0.3189, 0.6753], ["O", 0.1297, 0.6845, 0.6833], ["O", 0.9971, 0.3186, 0.9629], ["Ta", 0.2546, 0.3817, 0.8825], ["O", 0.236, 0.9681, 0.5297], ["O", 0.4062, 0.3225, 0.7529], ["O", 0.2888, 0.2785, 0.5963], ["O", 0.7639, 0.379, 0.6144], ["N", 0.7286, 0.0304, 0.949], ["Ta", 0.0953, 0.0578, 0.7703], ["O", 0.1874, 0.181, 0.7435], ["O", 0.8656, 0.4581, 0.8218], ["O", 0.5335, 0.5683, 0.4661], ["O", 0.3386, 0.5542, 0.8641], ["O", 0.3938, 0.7145, 0.5488], ["O", 0.1986, 0.0436, 0.8176], ["La", 0.9314, 0.3591, 0.5332], ["Ta", 0.1472, 0.7201, 0.7407], ["Ta", 0.6817, 0.1804, 0.9218], ["O", 0.6164, 0.6203, 0.9867], ["La", 0.1686, 0.9964, 0.8924], ["O", 0.3797, 0.3626, 0.9891], ["Ta", 0.6092, 0.7749, 0.8367], ["La", 0.0234, 0.6269, 0.8338], ["O", 0.7957, 0.185, 0.5287], ["Ta", 0.908, 0.3431, 0.6455], ["La", 0.5317, 0.2841, 0.6152]]}, "structure_after_r2scan": {"lattice_angstrom": [[10.88, 0.0, 0.0], [0.0, 10.88, 0.0], [0.0, 0.0, 31.805]], "sites_fractional": [["Si", 0.9536, 0.9593, 0.4243], ["Si", 0.2738, 0.2665, 0.4286], ["Si", 0.9748, 0.4632, 0.435], ["Si", 0.2717, 0.781, 0.4307], ["Si", 0.4877, 0.9861, 0.4266], ["Si", 0.7516, 0.2698, 0.423], ["Si", 0.4752, 0.4783, 0.4288], ["Si", 0.7965, 0.7982, 0.426], ["Si", 0.1237, 0.3733, 0.3864], ["Si", 0.3791, 0.128, 0.383], ["Si", 0.1219, 0.8766, 0.3863], ["Si", 0.3676, 0.6252, 0.3876], ["Si", 0.6181, 0.3841, 0.3819], ["Si", 0.8687, 0.1222, 0.3847], ["Si", 0.6308, 0.8749, 0.3833], ["Si", 0.8807, 0.6245, 0.3886], ["Si", 0.9999, 0.2475, 0.3436], ["Si", 0.2485, 0.0014, 0.3432], ["Si", 0.0027, 0.7462, 0.3432], ["Si", 0.2461, 0.501, 0.3434], ["Si", 0.502, 0.2512, 0.3408], ["Si", 0.7483, 0.0012, 0.3406], ["Si", 0.4988, 0.7464, 0.344], ["Si", 0.7528, 0.5064, 0.3432], ["Si", 0.125, 0.125, 0.2993], ["Si", 0.375, 0.375, 0.2993], ["Si", 0.125, 0.625, 0.2993], ["Si", 0.375, 0.875, 0.2993], ["Si", 0.625, 0.125, 0.2993], ["Si", 0.875, 0.375, 0.2993], ["Si", 0.625, 0.625, 0.2993], ["Si", 0.875, 0.875, 0.2993], ["Si", 0.0, 0.0, 0.2566], ["Si", 0.25, 0.25, 0.2566], ["Si", 0.0, 0.5, 0.2566], ["Si", 0.25, 0.75, 0.2566], ["Si", 0.5, 0.0, 0.2566], ["Si", 0.75, 0.25, 0.2566], ["Si", 0.5, 0.5, 0.2566], ["Si", 0.75, 0.75, 0.2566], ["Si", 0.125, 0.375, 0.2138], ["Si", 0.375, 0.125, 0.2138], ["Si", 0.125, 0.875, 0.2138], ["Si", 0.375, 0.625, 0.2138], ["Si", 0.625, 0.375, 0.2138], ["Si", 0.875, 0.125, 0.2138], ["Si", 0.625, 0.875, 0.2138], ["Si", 0.875, 0.625, 0.2138], ["Si", 0.0, 0.25, 0.171], ["Si", 0.25, 0.0, 0.171], ["Si", 0.0, 0.75, 0.171], ["Si", 0.25, 0.5, 0.171], ["Si", 0.5, 0.25, 0.171], ["Si", 0.75, 0.0, 0.171], ["Si", 0.5, 0.75, 0.171], ["Si", 0.75, 0.5, 0.171], ["Si", 0.125, 0.125, 0.1283], ["Si", 0.375, 0.375, 0.1283], ["Si", 0.125, 0.625, 0.1283], ["Si", 0.375, 0.875, 0.1283], ["Si", 0.625, 0.125, 0.1283], ["Si", 0.875, 0.375, 0.1283], ["Si", 0.625, 0.625, 0.1283], ["Si", 0.875, 0.875, 0.1283], ["Si", 0.004, 0.9954, 0.0845], ["Si", 0.2536, 0.2515, 0.0865], ["Si", 0.0011, 0.5001, 0.0849], ["Si", 0.2479, 0.7494, 0.0844], ["Si", 0.5037, 0.9973, 0.0846], ["Si", 0.7554, 0.2446, 0.0849], ["Si", 0.4987, 0.499, 0.0873], ["Si", 0.7422, 0.7558, 0.0874], ["Si", 0.137, 0.3801, 0.0424], ["Si", 0.3789, 0.1249, 0.0443], ["Si", 0.126, 0.8704, 0.0389], ["Si", 0.3651, 0.6119, 0.0438], ["Si", 0.6299, 0.3777, 0.0464], ["Si", 0.8801, 0.1184, 0.0403], ["Si", 0.6255, 0.8746, 0.0386], ["Si", 0.8691, 0.6339, 0.0478], ["Si", 0.0354, 0.2296, 0.0046], ["Si", 0.2373, 0.0237, 0.0008], ["Si", 0.9796, 0.7506, 1.0], ["Si", 0.2796, 0.4724, 0.9918], ["Si", 0.4902, 0.2713, 0.0058], ["Si", 0.7851, 0.9686, 0.9953], ["Si", 0.5069, 0.7166, 0.0047], ["Si", 0.7243, 0.5312, 0.0062], ["O", 0.5369, 0.0326, 0.4706], ["O", 0.725, 0.0121, 0.6912], ["O", 0.1005, 0.714, 0.554], ["Ta", 0.7109, 0.5279, 0.8097], ["O", 0.3366, 0.6905, 0.7331], ["N", 0.6287, 0.4796, 0.7582], ["O", 0.3348, 0.3863, 0.6723], ["Ta", 0.2351, 0.3464, 0.7186], ["N", 0.754, 0.6972, 0.8047], ["Ta", 0.6367, 0.1319, 0.5137], ["O", 0.8056, 0.2808, 0.9027], ["N", 0.8872, 0.8593, 0.9734], ["La", 0.3704, 0.5509, 0.7942], ["La", 0.8181, 0.6421, 0.7115], ["N", 0.2691, 0.5077, 0.939], ["O", 0.4183, 0.1071, 0.651], ["O", 0.9818, 0.4889, 0.8931], ["La", 0.4369, 0.1252, 0.8239], ["O", 0.8489, 0.6236, 0.635], ["Ta", 0.2427, 0.7899, 0.5407], ["N", 0.0255, 0.3991, 0.603], ["O", 0.197, 0.6793, 0.8], ["O", 0.696, 0.7379, 0.5776], ["La", 0.4027, 0.7006, 0.632], ["O", 0.9029, 0.8281, 0.6869], ["Ta", 0.5456, 0.9963, 0.6692], ["O", 0.0683, 0.9818, 0.6466], ["N", 0.5668, 0.8606, 0.632], ["O", 0.7522, 0.771, 0.4727], ["O", 0.9915, 0.668, 0.7578], ["O", 0.9521, 0.1179, 0.8023], ["Ta", 0.341, 0.6687, 0.9107], ["O", 0.4781, 0.7576, 0.8815], ["La", 0.9707, 0.2745, 0.857], ["O", 0.5364, 0.9731, 0.7365], ["O", 0.9507, 0.0407, 0.7278], ["O", 0.8992, 0.1792, 0.6551], ["O", 0.6459, 0.9635, 0.538], ["O", 0.7483, 0.5231, 0.5427], ["O", 0.128, 0.1223, 0.9862], ["O", 0.0168, 0.4817, 0.482], ["O", 0.3767, 0.0055, 0.8749], ["O", 0.1642, 0.2455, 0.8974], ["O", 0.5861, 0.5653, 0.8468], ["O", 0.961, 0.7836, 0.8836], ["O", 0.7068, 0.8364, 0.8888], ["Ta", 0.9568, 0.4838, 0.9493], ["La", 0.6001, 0.6946, 0.5121], ["O", 0.4854, 0.7505, 0.7943], ["O", 0.562, 0.2318, 0.9625], ["O", 0.43, 0.7463, 0.9613], ["Ta", 0.6896, 0.9228, 0.5939], ["O", 0.9937, 0.0011, 0.4723], ["La", 0.0378, 0.7536, 0.6248], ["O", 0.2472, 0.5574, 0.6125], ["O", 0.8623, 0.3612, 0.4391], ["O", 0.1964, 0.4851, 0.7461], ["O", 0.6013, 0.2809, 0.6875], ["O", 0.624, 0.9353, 0.8177], ["O", 0.3856, 0.8786, 0.4344], ["O", 0.3857, 0.3148, 0.8563], ["La", 0.5037, 0.937, 0.9246], ["Ta", 0.8626, 0.8929, 0.9106], ["O", 0.8531, 0.9284, 0.6127], ["O", 0.2314, 0.7588, 0.4788], ["Ta", 0.5676, 0.3238, 0.7414], ["O", 0.5621, 0.5351, 0.6163], ["O", 0.9455, 0.0344, 0.8938], ["O", 0.2212, 0.7784, 0.9028], ["O", 0.529, 0.2152, 0.5466], ["La", 0.748, 0.0293, 0.7649], ["O", 0.3034, 0.9861, 0.9571], ["Ta", 0.1941, 0.4007, 0.6236], ["O", 0.6369, 0.0788, 0.619], ["Ta", 0.4752, 0.8025, 0.7348], ["O", 0.8774, 0.4406, 0.6963], ["N", 0.0235, 0.6252, 0.9723], ["O", 0.3755, 0.3707, 0.4419], ["O", 0.1467, 0.4219, 0.8391], ["N", 0.2089, 0.1825, 0.4658], ["O", 0.2527, 0.8415, 0.6018], ["La", 0.2377, 0.0551, 0.6127], ["O", 0.7865, 0.4849, 0.9621], ["O", 0.625, 0.2041, 0.7789], ["O", 0.0565, 0.1831, 0.5419], ["O", 0.1385, 0.8979, 0.7526], ["O", 0.5933, 0.1258, 0.8797], ["Ta", 0.1214, 0.0845, 0.5022], ["O", 0.6002, 0.7194, 0.711], ["Ta", 0.7237, 0.5665, 0.5986], ["Ta", 0.9058, 0.9976, 0.6708], ["O", 0.6696, 0.2255, 0.4616], ["O", 0.3997, 0.8752, 0.6847], ["O", 0.1054, 0.339, 0.6763], ["O", 0.1385, 0.6953, 0.6841], ["O", 0.9944, 0.3171, 0.9653], ["Ta", 0.2543, 0.3875, 0.8835], ["O", 0.224, 0.9728, 0.5337], ["O", 0.3958, 0.3264, 0.7546], ["O", 0.283, 0.2759, 0.5975], ["O", 0.7697, 0.3859, 0.614], ["N", 0.7283, 0.0274, 0.9489], ["Ta", 0.0897, 0.0636, 0.7705], ["O", 0.1751, 0.1902, 0.7427], ["O", 0.8598, 0.4455, 0.8214], ["O", 0.5376, 0.5444, 0.4676], ["O", 0.328, 0.5613, 0.8646], ["O", 0.3974, 0.7166, 0.5498], ["O", 0.1931, 0.0633, 0.8185], ["La", 0.9153, 0.3624, 0.5362], ["Ta", 0.1488, 0.7254, 0.7422], ["Ta", 0.6843, 0.1817, 0.9233], ["O", 0.6158, 0.6227, 0.9898], ["La", 0.1745, 0.0003, 0.893], ["O", 0.3811, 0.3611, 0.9907], ["Ta", 0.6162, 0.7731, 0.8375], ["La", 0.0164, 0.6201, 0.833], ["O", 0.7856, 0.1882, 0.533], ["Ta", 0.9117, 0.349, 0.6489], ["La", 0.5233, 0.2866, 0.6172]]}, "definitions": "The barrier for holes is the channel's valence edge less the insulator's, and that for electrons is the insulator's conduction edge less the channel's. By our own rule, the glass's valence edge passes over one filled level for every 20 anions, which in oxides usually puts it 0.2 to 0.7 eV under the highest, and with nitrogen can put it further. Its conduction edge passes over up to as many empty levels that are spread over fewer than ten atoms.", "run_times": ["r²SCAN and HSE06 on the channel's crystal in our DFT code (8 atoms): 26 s on 16 vCPUs (Intel Xeon).", "melt, quench and vibrations of the glass with PET-MAD, 6 runs (96 atoms): 1,421 to 2,317 s each on 4 vCPUs (AMD EPYC).", "r²SCAN relaxation of the glass in our DFT code, 6 runs (96 atoms): 282 to 469 s each on 16 vCPUs (AMD EPYC, Intel Xeon).", "levels of the glass in our DFT code, once with HSE06 and twice with dielectric-dependent PBE0, 6 runs (96 atoms): 213 to 388 s each on 16 vCPUs (AMD EPYC).", "melt and quench of the insulator on the channel with PET-MAD, 10 runs (208 atoms): 756 to 1,163 s each on 16 vCPUs (AMD EPYC).", "r²SCAN relaxation of the stack in our DFT code, 10 runs (208 atoms): 144 to 258 s each on 16 vCPUs (AMD EPYC, Intel Xeon)."]}